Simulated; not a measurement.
{"formula": "DyAl3(BO3)4", "space_group": "R32", "property": "piezoelectric response", "method": {"name": "r²SCAN, from the Berry phases and stresses of strained cells, the Born charges and the vibrations at Γ, at 0 K", "program": "our DFT code", "known_error": "In our tests of r²SCAN on three crystals like wurtzite, d₃₃ was 2 to 20% from the measured one, and a soft crystal's coefficients, or those whose electrons' and atoms' parts largely cancel, can be much further off; none of those tests used our PAW files with 4f in the core."}, "notes": ["The coefficients are the independent ones of one domain, in Voigt's notation, with x along a and y in the plane of a and b. e is for a held strain, and d for a free crystal. Both change sign in the inverted crystal.", "The remaining notes are on the crystal's structure and ground state.", "Dy is calculated as trivalent, with its 4f electrons held in the core, so their moment and levels are left out. Its PAW file is pslibrary's, regenerated with an added f projector that was set by agreement with VASP.", "The gap in r²SCAN is usually too narrow, but the 4f levels that are left out, above all Pr's and Tb's, can really lie inside a wide gap, and make the real one narrower still."], "structure": {"cell": {"a": 9.283, "c": 7.219}, "sites": [["Dy", "3a", 0, 0, 0], ["Al", "9d", 0.5557, 0, 0], ["B", "3b", 0, 0, 0.5], ["B", "9e", 0.4431, 0, 0.5], ["O", "9e", 0.5914, 0, 0.5], ["O", "9e", 0.8512, 0, 0.5], ["O", "18f", 0.0331, 0.2169, 0.1879]], "relaxed_in": "r²SCAN", "starting_structure": "a measured one from the Crystallography Open Database"}, "values": {"largest_longitudinal_e_C_per_m2": 0.95, "largest_longitudinal_d_pC_per_N": 5.7, "largest_shear_d_pC_per_N": 12.8, "size_of_hydrostatic_d_pC_per_N": 0.0, "largest_longitudinal_g_mV_m_per_N": 57.2, "largest_thickness_coupling_k2_percent": 2.5, "largest_shear_thickness_coupling_k2_percent": 11.1, "largest_clamped_film_e31f_C_per_m2": 1.56, "largest_harvesting_figure_GPa": 27.6, "e_C_per_m2": {"e11": 0.95, "e14": -0.34}, "d_pC_per_N": {"d11": 5.7, "d14": -8.4}, "elastic_constants_GPa": {"C11": 420, "C12": 214, "C13": 100, "C33": 278, "C44": 75.7, "C14": 26.0}}, "ground_state": {"method": "r²SCAN", "program": "our DFT code", "energy_above_hull_meV_per_atom": 0, "magnetic_order_without_4f_moments": "none"}, "notes_on_the_results": {"notes": ["The longitudinal e is largest in size along a, at +0.95 C/m². Of that, −0.25 comes from the electrons with the atoms held, and +1.20 from the atoms' shifts, to which the vibration at 104 cm⁻¹ (56% Dy, 29% O and 10% Al, by kinetic energy) gives +0.94.", "A plate's most nearly longitudinal thickness vibration has a coupling k² of up to 2.5%, with the plate's normal along a. Along it, the static permittivity with the cell held is 9.7, and the stiffness against stretching is 420 GPa. A shear thickness vibration's k² is up to 11.1%, with the normal along (x, y, z) = (0.00, −0.95, 0.31). Its motion is along (x, y, z) = (1.00, 0.00, 0.00), with an e of 0.96 C/m² in size and a stiffness at zero field of 85.1 GPa. The static permittivity along that normal is 9.8.", "In a film that its substrate holds in the plane, the transverse coefficient e₃₁,f, which is the charge on its faces for a stretch in the plane, is up to 1.56 C/m² in size, with the film's normal along a. With that normal, e₃₁,f is −1.56 C/m² for a stretch along (x, y, z) = (0.00, 0.96, 0.29), against −0.11 for one across that. Of the −1.56, +0.37 comes from the electrons with the atoms held, and −1.93 from the atoms' shifts, to which the vibration at 104 cm⁻¹ (56% Dy, 29% O and 10% Al, by kinetic energy) gives −1.53. The harvesting figure e₃₁,f²/ε is up to 27.6 GPa, with the normal along a, where the film's relative permittivity is 9.9.", "In size, the largest longitudinal d is 5.7 pC/N, along a. The largest voltage coefficient g of a plate with electrodes on its faces, which is d over the free crystal's permittivity, both along its normal, is 57.2 mV m/N, along a. The largest shear coefficient of any cut is 12.8 pC/N in size, with the field along (x, y, z) = (0.00, −0.95, 0.31), and the shear in a plane that contains the field. The crystal isn't polar, so an equal pressure on all sides gives no polarisation."]}, "run_times": {"this_property": ["Our DFT code, r²SCAN DFPT Γ-point phonons, permittivity and Born charges with their ground state (20 atoms, 4×4×4 k-mesh): 4.3 min on 16 vCPUs (AMD EPYC).", "Our DFT code, r²SCAN single point with Berry-phase polarisation, 5 runs (20 atoms, 5×5×5 k-mesh): 17 to 28 s each on 4 vCPUs (Intel Xeon), summing to 2.1 min.", "Together these used 78 vCPU-minutes."]}}